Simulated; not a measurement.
{"formula": "PbBiMnO6", "space_group": "P-31c", "property": "orbital make-up of the electronic states", "method": {"name": "r²SCAN, with Löwdin's projections of the states", "program": "our DFT code", "known_error": "In our tests on 61 crystals, our DFT code and VASP agreed within 0.05 eV on a centre and 1 point on a share nine times in ten, but another choice of orbitals often changes a share by 10 to 60% of itself, and typically moves a centre by 0.1 eV, or by 0.3 for an early metal's d and 0.7 for a metal's p."}, "notes": ["Our DFT code projects the states on free atoms' orbitals, made orthogonal by Löwdin's method, and our own script averages over energy, so counts and shares are approximate.", "A shell's centre is the mean energy of the middle 80% of its filled states, over all its element's atoms, and its marks are the means around their 10% and 90% points. Its count includes its share of the bonds, so a formally empty shell has one too.", "What a shell has below the lowest energy that is counted, as in the 2s bands of N, O and F, is left out, so its count can be short.", "Energies are from the Fermi level, and states are counted down to −12 eV, or −17 for Pb 6s and Bi 6s. A shell may have gaps between its marks, so its centre is a mean and needn't be a level. Weight in a distant band can pull a mark far out, and the centre too.", "Densities of states are of both spins, and are converged to about 5%, except beside narrow peaks and in dips. Those at the Fermi level are averaged over about 0.1 eV, so beside a steep edge they take in its tail.", "The rest of the states lies in shells that aren't named, such as most elements' outer s, or in no orbital, as between the atoms. Most metals' empty p shells aren't projected on, so their neighbours' counts and shares take in part of that weight.", "These states are calculated without spin–orbit coupling, which would split Bi 6p and Pb 6p.", "The remaining notes are on the crystal's structure and ground state.", "Without a U, r²SCAN can turn an insulating oxide or halide with moments into a metal.", "r²SCAN can give a metal moments that are too large, or that the real one lacks, and can choose the wrong order."], "structure": {"cell": {"a": 5.293, "c": 9.676}, "sites": [["Pb", "2b", 0, 0, 0], ["Bi", "2c", "1/3", "2/3", 0.25], ["Mn", "2d", "2/3", "1/3", 0.25], ["O", "12i", 0.0302, 0.3819, 0.6381]], "relaxed_in": "r²SCAN", "starting_structure": "a calculated one from the Alexandria database"}, "values": {"filled_shells": {"Pb 6s": {"electrons_per_atom": 1.5, "centre_eV": -6.36, "lower_mark_eV": -8.4, "upper_mark_eV": -0.3}, "Pb 6p": {"electrons_per_atom": 0.9, "centre_eV": -4.35, "lower_mark_eV": -6.0, "upper_mark_eV": -2.4}, "Bi 6s": {"electrons_per_atom": 1.0, "centre_eV": -9.82, "lower_mark_eV": -10.2, "upper_mark_eV": -6.6}, "Bi 6p": {"electrons_per_atom": 1.1, "centre_eV": -5.05, "lower_mark_eV": -6.1, "upper_mark_eV": -2.6}, "Mn 3d": {"electrons_per_atom": 4.8, "centre_eV": -3.87, "lower_mark_eV": -5.9, "upper_mark_eV": -1.4}, "O 2p": {"electrons_per_atom": 4.9, "centre_eV": -3.39, "lower_mark_eV": -6.2, "upper_mark_eV": -1.5}}, "states_at_the_fermi_level_per_eV_per_atom": 0.23, "mean_states_per_eV_per_atom_in_ranges_from_the_fermi_level": {"−1.5 to 0 eV": 0.3, "−0.3 to 0 eV": 0.27, "0 to 0.3 eV": 0.27, "0 to 1.5 eV": 0.18}, "shares_at_the_fermi_level_percent": {"O 2p": 52, "Pb 6s": 26, "Mn 3d": 11, "Bi 6p": 1, "Bi 6s": 1, "Pb 6p": 1, "the rest": 6}, "states_at_the_fermi_level_per_eV_per_atom_of_its_element": {"Pb 6s": 0.55, "Pb 6p": 0.02, "Bi 6s": 0.028, "Bi 6p": 0.031, "Mn 3d": 0.24, "O 2p": 0.18}}, "ground_state": {"method": "r²SCAN", "program": "our DFT code", "energy_above_hull_meV_per_atom": 110, "magnetic_order": "antiferromagnetic"}, "notes_on_the_results": {"notes": ["Within 1.5 eV of the Fermi level the density of states, per eV and atom and averaged over about 0.1 eV, is highest (1.09) at the lower end of that range. Unaveraged, it is under 0.002, as in a gap or a very light band, from about +0.68 to +0.98 eV."]}, "run_times": {"this_property": ["Our DFT code, r²SCAN single point with density of states (36 atoms, 112 k-points, 637-point k-mesh for the density of states, spin-polarised): 7.0 min on 16 vCPUs (Intel Xeon)."]}}